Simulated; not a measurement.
{"formula": "FrVMo2O8", "space_group": "P-3m1", "property": "altermagnetism and spin splitting", "method": {"name": "r²SCAN+U (U = 1 eV on V and 2.7 eV on Mo)", "program": "dft", "known_error": "Its classing of a given order agreed with a second analysis for all 137 antiferromagnets in our tests, so it is as sure as the calculated order and structure."}, "notes": ["These values belong to the calculated collinear order, which may well not be the real one, and another order would have others.", "The values leave out spin–orbit coupling.", "The remaining notes are on the crystal's structure and ground state.", "Nearly all the compounds of Fr from which the hull is built are copies of like elements' compounds, so a missing competing phase is likelier than usual.", "In our tests on oxides, the gap in r²SCAN with a U missed measured ones by 0.5 eV on average, and was about as often too wide as too narrow.", "r²SCAN+U can choose the wrong magnetic order, or give one to a crystal that really has none."], "values": {"is_altermagnet": false, "largest_spin_moment_within_a_sphere_μB": 1.47}, "structure": {"cell": {"a": 5.724, "c": 8.297}, "sites": [["Fr", "1a", 0, 0, 0], ["V", "1b", 0, 0, 0.5], ["Mo", "2d", "1/3", "2/3", 0.2937], ["O", "2d", "1/3", "2/3", 0.0858], ["O", "6i", 0.1627, 0.8373, 0.3602]], "relaxed_in": "r²SCAN+U (U = 1 eV on V and 2.7 eV on Mo)", "starting_structure": "a guess, made by putting other elements into another crystal's structure, with its cell estimated from like compounds, by learned potentials and a fit to DFT's volumes"}, "ground_state": {"method": "r²SCAN+U", "program": "dft", "energy_above_hull_meV_per_atom": 0, "magnetic_order": "antiferromagnetic"}, "notes_on_the_results": {"notes": ["In the calculated order, spins are opposed in 2/3 of the V–V pairs at 5.72 Å and in all at 8.30 Å. The real crystal's pattern can be another.", "It isn't an altermagnet, since a translation takes one spin's atoms to the other's, which makes the two spins' bands the same at every k-point. None of the orders that were searched is one."]}}